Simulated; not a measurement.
{"formula": "AmOCl", "space_group": "P4/nmm", "property": "orbital make-up of the electronic states", "method": {"name": "r²SCAN, with Löwdin's projections of the states", "program": "our DFT code", "known_error": "In our tests on 61 crystals, our DFT code and VASP agreed within 0.05 eV on a centre and 1 point on a share nine times in ten, but another choice of orbitals often changes a share by 10 to 60% of itself, and typically moves a centre by 0.1 eV, or by 0.3 for an early metal's d and 0.7 for a metal's p."}, "notes": ["Our DFT code projects the states on free atoms' orbitals, made orthogonal by Löwdin's method, and our own script averages over energy, so counts and shares are approximate.", "A shell's centre is the mean energy of the middle 80% of its filled states, over all its element's atoms, and its marks are the means around their 10% and 90% points. Its count includes its share of the bonds, so a formally empty shell has one too.", "What a shell has below the lowest energy that is counted, as in the 2s bands of N, O and F, is left out, so its count can be short.", "Energies are from the Fermi level, and states are counted down to −12 eV. A shell may have gaps between its marks, so its centre is a mean and needn't be a level. Weight in a distant band can pull a mark far out, and the centre too.", "In reality the 5f states of Am are much changed by spin–orbit coupling and by correlation, which are left out, so their figures are only a rough guide.", "Densities of states are of both spins, and are converged to about 5%, except beside narrow peaks and in dips. Those at the Fermi level are averaged over about 0.1 eV, so beside a steep edge they take in its tail.", "The rest of the states lies in shells that aren't named, such as most elements' outer s, or in no orbital, as between the atoms. Most metals' empty p shells aren't projected on, so their neighbours' counts and shares take in part of that weight.", "The d shell of Am is wide enough to take in part of the neighbours' states, so its weight in the filled states and at the Fermi level can be too high.", "The remaining notes are on the crystal's structure and ground state.", "Nearly all the compounds of Am from which the hull is built are copies of like elements' compounds, so a missing competing phase is likelier than usual.", "A partly filled 5f shell has several states in r²SCAN, and a calculation can end in one that is up to 0.1 eV per atom above the lowest, with another gap and another ranking of the magnetic orders. In our tests against measurement, r²SCAN bound trivalent americium too weakly, by about 0.8 eV for each Am atom, and tetravalent by 0.4. So it can make americium divalent where it really isn't.", "The ground state's moments on americium are the spins alone, without the orbital moments that spin–orbit coupling brings. In trivalent americium, the usual kind, the orbital moment cancels the spin, so americium may really have no moment.", "r²SCAN can give a metal moments that are too large, or that the real one lacks, and can choose the wrong order."], "caution": "The crystal's structure or ground state is in some doubt; see the notes after the results.", "structure": {"origin_choice": 2, "cell": {"a": 3.973, "c": 6.937}, "sites": [["Am", "2c", 0.25, 0.25, 0.1755], ["O", "2a", 0.75, 0.25, 0], ["Cl", "2c", 0.25, 0.25, 0.6311]], "relaxed_in": "r²SCAN", "starting_structure": "a measured one from the Crystallography Open Database"}, "values": {"filled_shells": {"Am 6d": {"electrons_per_atom": 1.2, "centre_eV": -4.37, "lower_mark_eV": -5.5, "upper_mark_eV": -2.7}, "Am 5f": {"electrons_per_atom": 6.2, "centre_eV": -0.85, "lower_mark_eV": -2.5, "upper_mark_eV": -0.3}, "O 2p": {"electrons_per_atom": 4.7, "centre_eV": -3.71, "lower_mark_eV": -5.0, "upper_mark_eV": -2.3}, "Cl 3p": {"electrons_per_atom": 5.4, "centre_eV": -3.95, "lower_mark_eV": -5.3, "upper_mark_eV": -2.8}}, "states_at_the_fermi_level_per_eV_per_atom": 0.33, "mean_states_per_eV_per_atom_in_ranges_from_the_fermi_level": {"−1.5 to 0 eV": 1.33, "−0.3 to 0 eV": 1.1, "0 to 0.3 eV": 0.32, "0 to 1.5 eV": 0.22}, "shares_at_the_fermi_level_percent": {"Am 5f": 82, "O 2p": 10, "Am 6d": 5, "Cl 3p": 2, "the rest": 1}, "states_at_the_fermi_level_per_eV_per_atom_of_its_element": {"Am 6d": 0.048, "Am 5f": 0.82, "O 2p": 0.1, "Cl 3p": 0.016}}, "ground_state": {"method": "r²SCAN", "program": "our DFT code", "energy_above_hull_meV_per_atom": 0, "magnetic_order": "ferromagnetic", "kind_of_order_is_decided_in_this_method": false}, "notes_on_the_results": {"notes": ["Within 1.5 eV of the Fermi level the density of states, per eV and atom and averaged over about 0.1 eV, is highest (2.63) at −1.00 eV. It stays above half of that from −1.23 to −0.88 eV. Within 1.5 eV of the Fermi level it is lowest (0.000) at the upper end of that range.", "The remaining notes are on the crystal's structure and ground state.", "The magnetic order is undecided, since the lowest states are too close to rank with confidence.", "r²SCAN puts the filled 5f levels of americium too high and the empty ones too low, which can close a gap, and then makes its magnetic order unreliable. Such salts are usually insulators, so the real crystal may well have a gap.", "Spin–orbit coupling takes the ground state's density of states at the Fermi level from 0.33 to 1.28 per eV per atom. So large a change may come from a sharp peak, and is then unreliable."]}, "run_times": {"this_property": ["Our DFT code, r²SCAN single point with density of states (6 atoms, 405 k-points, 2,890-point k-mesh for the density of states, spin-polarised): 20 s on 16 vCPUs (AMD EPYC)."]}}